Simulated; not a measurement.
{"formula": "Y2Ru5InB2", "space_group": "P4/mbm", "property": "orbital make-up of the electronic states", "method": {"name": "r²SCAN, with Löwdin's projections of the states", "program": "our DFT code", "known_error": "In our tests on 61 crystals, our DFT code and VASP agreed within 0.05 eV on a centre and 1 point on a share nine times in ten, but another choice of orbitals often changes a share by 10 to 60% of itself, and typically moves a centre by 0.1 eV, or by 0.3 for an early metal's d and 0.7 for a metal's p."}, "notes": ["Our DFT code projects the states on free atoms' orbitals, made orthogonal by Löwdin's method, and our own script averages over energy, so counts and shares are approximate.", "A shell's centre is the mean energy of the middle 80% of its filled states, over all its element's atoms, and its marks are the means around their 10% and 90% points. Its count includes its share of the bonds, so a formally empty shell has one too.", "Energies are from the Fermi level, and states are counted down to −12 eV, or −17 for Y 4d, In 5s, In 5p and B 2p. A shell may have gaps between its marks, so its centre is a mean and needn't be a level. Weight in a distant band can pull a mark far out, and the centre too.", "Densities of states are of both spins, and are converged to about 5%, except beside narrow peaks and in dips. Those at the Fermi level are averaged over about 0.1 eV, so beside a steep edge they take in its tail.", "The rest of the states lies in shells that aren't named, such as most elements' outer s, or in no orbital, as between the atoms. Most metals' empty p shells aren't projected on, so their neighbours' counts and shares take in part of that weight.", "The d shell of Y is wide enough to take in part of the neighbours' states, so its weight in the filled states and at the Fermi level can be too high.", "These states are calculated without spin–orbit coupling, which would split In 5p."], "structure": {"cell": {"a": 9.695, "c": 3.134}, "sites": [["Y", "4g", 0.1765, 0.6765, 0], ["Ru", "2c", 0, 0.5, 0.5], ["Ru", "8j", 0.0701, 0.2264, 0.5], ["In", "2a", 0, 0, 0], ["B", "4g", 0.3785, 0.8785, 0]], "relaxed_in": "r²SCAN", "starting_structure": "a calculated one from the Alexandria database"}, "values": {"filled_shells": {"Y 4d": {"electrons_per_atom": 2.0, "centre_eV": -2.42, "lower_mark_eV": -5.7, "upper_mark_eV": -0.6}, "Ru 4d": {"electrons_per_atom": 7.3, "centre_eV": -2.08, "lower_mark_eV": -4.6, "upper_mark_eV": -0.4}, "In 5s": {"electrons_per_atom": 1.0, "centre_eV": -6.19, "lower_mark_eV": -7.8, "upper_mark_eV": -3.4}, "In 5p": {"electrons_per_atom": 2.2, "centre_eV": -2.78, "lower_mark_eV": -5.9, "upper_mark_eV": -0.8}, "B 2p": {"electrons_per_atom": 2.3, "centre_eV": -3.6, "lower_mark_eV": -5.2, "upper_mark_eV": -1.0}}, "states_at_the_fermi_level_per_eV_per_atom": 0.84, "mean_states_per_eV_per_atom_in_ranges_from_the_fermi_level": {"−1.5 to 0 eV": 1.23, "−0.3 to 0 eV": 0.93, "0 to 0.3 eV": 0.66, "0 to 1.5 eV": 0.36}, "shares_at_the_fermi_level_percent": {"Ru 4d": 78, "Y 4d": 7, "B 2p": 6, "In 5p": 3, "the rest": 7}, "states_at_the_fermi_level_per_eV_per_atom_of_its_element": {"Y 4d": 0.3, "Ru 4d": 1.31, "In 5s": 0.013, "In 5p": 0.26, "B 2p": 0.24}}, "ground_state": {"method": "r²SCAN", "program": "our DFT code", "energy_above_hull_meV_per_atom": 21, "magnetic_order": "none"}, "notes_on_the_results": {"notes": ["Within 1.5 eV of the Fermi level the density of states, per eV and atom and averaged over about 0.1 eV, is highest (1.48) at −0.80 eV. Within 1.5 eV of the Fermi level it is lowest (0.13) at +1.30 eV."]}, "run_times": {"this_property": ["Our DFT code, r²SCAN single point with density of states (20 atoms, 176 k-points, 1,029-point k-mesh for the density of states): 72 s on 16 vCPUs (Intel Xeon)."]}}